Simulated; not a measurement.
{"formula": "PrCo3Ga2", "space_group": "P6/mmm", "property": "magnetic ground state among collinear orders", "method": {"name": "r²SCAN", "program": "our DFT code", "known_error": "On metals of V to Ni other than oxides and halides in our tests, it told rightly whether a magnet has a net moment or is an antiferromagnet in 82 of 96, made strong magnets' net moments 14% too large on average, and gave moments to 13 of 22 that have no magnetic order. Its competing phases and elements may have used any of our builds. Put on one zero, their energies agreed within 0.13 meV per atom in nine of ten, but about one magnetic run in fifty ended in another state."}, "notes": ["The moments are spins alone, and a site's is that within a sphere whose radius is about 0.4 of its atom's shortest bond.", "A label such as Pr1 counts that element's sites, in the structure's order.", "Pr is calculated as trivalent, with its 4f electrons held in the core, so their moment and levels are left out. Its PAW file is pslibrary's, regenerated with an added f projector that was set by agreement with VASP.", "r²SCAN puts the magnetic metals Cr, Fe and Co too low in energy beside many of their compounds, so one that has been made can seem unstable, most of all where that element is among its competing phases.", "Plain r²SCAN's moments in the antiferromagnetic metals that we tested were about right where the measured ones are large, but 1 to 2 μB too high where those are about 2 μB or less. Plain r²SCAN also gives moments, small or large, to many metals that have no magnetic order."], "caution": "Some of these results are doubtful; see the notes after them.", "structure": {"cell": {"a": 8.956, "c": 4.017}, "sites": [["Pr", "1a", 0, 0, 0], ["Pr", "2d", "1/3", "2/3", 0.5], ["Co", "3f", 0.5, 0, 0], ["Co", "6l", 0.1833, 0.3666, 0], ["Ga", "6k", 0.3061, 0, 0.5]], "relaxed_in": "r²SCAN", "starting_structure": "a calculated one from the Materials Project"}, "values": {"magnetic_order_without_4f_moments": "antiferromagnetic", "kind_of_order_is_decided_in_this_method": true, "net_moment_without_4f_moments_μB_per_formula_unit": 0.0, "site_moments_without_4f_moments_μB": {"Pr1": [0.17, -0.17], "Co1": [1.85, -1.85], "Co2": [1.24, -1.24]}, "list_of_orders": [{"order": "the ground state's order (spins opposed in none of the Co1–Co2 pairs at 2.48 Å, none of the Co2–Co2 pairs at 2.83 Å and all of the Co1–Co1 pairs at 3.97 Å)", "energy_meV_per_magnetic_atom": -17.6}, {"order": "parallel spins (0.8 to 1.7 μB on Co)", "energy_meV_per_magnetic_atom": 0}, {"order": "spins opposed in 1/3 of the Co1–Co2 pairs at 2.48 Å, 2/3 of the Co2–Co2 pairs at 2.83 Å and all of the Co1–Co1 pairs at 3.97 Å", "energy_meV_per_magnetic_atom": 17.2}]}, "ground_state": {"method": "r²SCAN", "program": "our DFT code", "energy_above_hull_meV_per_atom": 164}, "notes_on_the_results": {"notes": ["By their coarse meshes of k-points, the list's energies can be several meV off.", "Another structure of this formula, one built by analogy with a form of CeCo₃Ga₂, in space group P-62m, lies 22 meV per atom below the crystal.", "Spins are parallel out to 2.84 Å, and opposed in all of the Co1–Co1 pairs at 4.02 Å and in half of the Co2–Co2 pairs at 4.02 Å. The spins form alternating (001) layers, 4.0 Å apart.", "This is the lowest state found from 40 collinear starts. The list's distances and energies, per Co, are from rougher runs with fewer k-points, on the structure relaxed from parallel spins. With the two compared states relaxed and with the full k-points, this state lies 21 meV per Co below parallel spins. The list leaves out further states, from +23 up."]}}